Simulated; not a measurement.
{"formula": "Ti3O", "space_group": "P-31c", "property": "phonon-limited electrical resistivity", "method": {"name": "An attempt at harmonic phonons and their coupling to the electrons by linear response in r²SCAN, without spin–orbit coupling, and then at the Boltzmann equation, whose result our own script scales to the converged plasma energy", "program": "dft"}, "notes": ["The DFT code relaxed the crystal again in r²SCAN, where its volume is the same. Linear response gave its harmonic phonons and their coupling to the electrons, on a mesh that stands for a supercell 14 Å wide. The electrons' smearing of 0.4 eV, with which the phonons were calculated, can hide a weak charge-density wave. For the sums over the Fermi surface, the phonons and their coupling were interpolated onto a much denser mesh.", "The remaining notes are on the crystal's structure and ground state.", "A real form can lie above another if it is made at high pressure or temperature. DFT can also misrank two forms, as r²SCAN puts rutile above anatase, and hcp Co above bcc."], "caution": "Some of these results are doubtful; see the notes after them.", "values": {"resistivity_300K_microohm_cm": null}, "structure": {"cell": {"a": 5.133, "c": 9.467}, "sites": [["Ti", "12i", -0.0066, 0.3273, 0.6174], ["O", "2a", 0, 0, 0.25], ["O", "2c", "1/3", "2/3", 0.25]], "relaxed_in": "r²SCAN", "starting_structure": "a measured one from the Crystallography Open Database"}, "ground_state": {"method": "r²SCAN", "program": "dft", "energy_above_hull_meV_per_atom": 6, "magnetic_order": "none"}, "notes_on_the_results": {"notes": ["No value is given. It is a semimetal or a poor metal, with a plasma energy of 1.5 eV in r²SCAN, whose few carriers depend too much on the functional and the mesh.", "The run's numbers follow all the same. They may be far off.", "By the Boltzmann equation, phonons give a perfect crystal 199 μΩ cm at 300 K, as the inverse of its mean conductivity. It is 343 in the plane of a and b, and 108 along c.", "Carriers, in r²SCAN: a plasma energy of 1.47 eV, 0.64 states per eV per atom at the Fermi level, and a root mean square speed of 0.13 × 10⁶ m/s. The plasma energy is a root mean square over directions. It is 1.13 in the plane of a and b, and 1.98 along c. The density of states is averaged over much less than 0.1 eV, and a mean over that range differs from it.", "Scattering: λ = 0.56, and λ_tr = 0.49 with each collision counted by how much it turns the current. Half of λ_tr comes from phonons under 25.2 meV. The lifetime, by Drude's formula, is 11.3 fs.", "In μΩ cm, the resistivity is 1207 λ_tr over the square of the plasma energy in eV, times 0.91 for how fully 300 K excites the phonons, and times 0.80 for the rest: the current favours the states that scatter least, and the bands change within kT of the Fermi level. With only the temperature and the phonons' excitation changed, as in Ziman's formula, it rises by 0.393% per K at 300 K, and falls to 21 μΩ cm at 77 K, where that formula errs high. Half of the resistivity at 77 K comes from phonons under 19.7 meV.", "The mean free path, weighted by the current, is 2.47 nm. That is so short that a real crystal's resistivity would begin to saturate, below this value. A square wire 8 nm wide along c, the best of three directions at right angles, would have 124 μΩ cm, if its walls scatter every electron diffusely. Wires in other directions may differ: in our two tests on cubic metals, they gave up to 7% more in NiAl, and about twice as much in ReO₃.", "By Drude's formula, the resistivity is scaled from the plasma energy on the Fermi surface's mesh to the converged one. The mean free path isn't scaled, and its change with the mesh isn't given. With an eighth of the points on the mesh for the Fermi surface, the resistivity comes out 10% lower, and changes by up to 12% along single directions, and the wire's differs by 7%. That is usually mostly the coarser mesh's own error, and no error bar. The full mesh's density of states is within 3% of the converged one. The phonons' own mesh wasn't refined. At q = (0, 0, 0.5) and q = (0.5, 0, 0.5) in the reciprocal axes of the cell that is given, where a distortion would double the primitive cell, the phonons are merely interpolated, so an instability there could be missed.", "The Fermi level lies on a narrow peak, where the density of states is 28% above its mean over about 0.2 eV either way. The smeared phonons don't feel that peak, and scattering would wash it out, so λ may be too high.", "The remaining notes are on the crystal's structure and ground state.", "The crystal lies 6 meV per atom above another structure of this formula, one from our own calculations in space group Cmmm."], "on_the_method": {"known_error": "In our tests it gave 0.35 to 1.6 times the measured resistivities of 37 compounds, and typically 0.85 times. Those runs had passed the checks that this one failed."}}, "run_times": {"this_property": ["r²SCAN single point, 2 runs (16 atoms): 10 s (48 k-points) and 14 s (600 k-points) on 4 vCPUs.", "r²SCAN relaxation (16 atoms, 256 k-points, 2 steps): 17 s on 4 vCPUs (Intel Xeon 6975P-C).", "r²SCAN DFPT electron–phonon coupling with its ground state, Boltzmann resistivity and Eliashberg equations (16 atoms, 96 k-points, 12-point q-mesh, 2,592-point fine k- and q-mesh): 2.1 h on 60 vCPUs (AMD EPYC).", "Together these used 124 vCPU-hours."]}}